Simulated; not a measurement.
{"formula": "Cr2Zn9Ga3", "space_group": "P-3m1", "property": "plasma frequency and Fermi velocity", "method": {"name": "r²SCAN", "program": "The DFT code and BoltzTraP2 26.3.1", "known_error": "In our tests on 28 metals, its plasma frequencies missed the measured ones by 13% in the median and were mostly too high, most of all in the magnets Fe and FeSn, at 1.7 and 2.6 times the measured."}, "notes": ["BoltzTraP2 interpolated the bands from 318 irreducible k-points. The sums over the Fermi surface are at 300 K, without spin–orbit coupling. The plasma frequency is Drude's, unscreened. All electrons are taken to have one mean free path λ, which isn't calculated. Correlations that make electrons heavier are left out.", "These are the figures of the magnetic order that is given, and can change much with that order.", "The remaining notes are on the crystal's structure and ground state.", "r²SCAN puts the magnetic metals Cr, Fe and Co too low in energy beside many of their compounds, so one that has been made can seem unstable, most of all where that element is among its competing phases.", "r²SCAN can give a metal moments that are too large, or that the real one lacks, and can choose the wrong order."], "values": {"plasma_frequency_eV": 3.01, "rms_fermi_velocity_1e5_m_per_s": 3.39, "resistivity_times_mean_free_path_1e-16_ohm_m2": 21.0, "lowest_plasma_frequency_eV": 2.32, "highest_plasma_frequency_eV": 3.3, "resistivity_times_mean_free_path_along_best_axis_1e-16_ohm_m2": 18.8, "resistivity_times_mean_free_path_along_worst_axis_1e-16_ohm_m2": 27.7}, "structure": {"cell": {"a": 5.389, "c": 8.556}, "sites": [["Cr", "2d", "1/3", "2/3", 0.2602], ["Zn", "3e", 0.5, 0, 0], ["Zn", "6i", 0.1597, 0.8403, 0.7565], ["Ga", "3f", 0.5, 0, 0.5]], "relaxed_in": "r²SCAN", "starting_structure": "a guess, made by putting other elements into another crystal's structure, and relaxing or resizing it with learned potentials"}, "ground_state": {"method": "r²SCAN", "program": "dft", "energy_above_hull_meV_per_atom": 54, "magnetic_order": "antiferromagnetic"}, "notes_on_the_results": {"notes": ["The plasma frequency is 3.30 eV in the ab plane and 2.32 along c, with a root mean square of 3.01. On their own k-mesh, these sums have 0.46 states per eV and atom at the Fermi level.", "The resistivity times λ is 18.8 × 10⁻¹⁶ Ω m² in the ab plane and 27.7 along c, with a harmonic mean of 21.0."]}, "run_times": {"this_property": ["r²SCAN single point with band energies, 5 runs (14 atoms, 450 k-points, spin-polarised): from 24 s (bands at 127 k-points) to 89 s (bands at 320 k-points) on 16 vCPUs (AMD EPYC), summing to 4.8 min.", "BoltzTraP2, band interpolation and Boltzmann transport, 3 runs (14 atoms, 12 bands): from 5 s (54 irreducible k-points) to 8 s (318 irreducible k-points) on 4 vCPUs (AMD EPYC), summing to 18 s.", "Together these used 77 vCPU-minutes."]}}